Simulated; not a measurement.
{"formula": "Zr5Pb3S", "space_group": "P6_3/mcm", "property": "dilute substitutional solute", "of": {"solute": "Cu"}, "method": {"name": "r²SCAN supercell, relaxed in a fixed cell and corrected for its strain", "program": "dft", "known_error": "In pure non-magnetic metals, plain r²SCAN missed 22 measured heats of solution by 0.13 eV on average and up to 0.5, 32 changes of volume by 0.6 Å³ and up to 3.8, with transition metals' the worst, and 18 bindings with a vacancy by 0.07 eV and up to 0.2, and all three heats at saturation were 0.3 to 0.7 eV too high; no compound was checked."}, "notes": ["One atom of Cu took the place of one of S or Pb or Zr in a supercell of 54 atoms that repeats every 10.6 Å, and the atoms were relaxed in the fixed cell. Each of four unlike sites was calculated.", "An element's sites are numbered in the order in which the structure lists them.", "The values leave out spin–orbit coupling."], "caution": "Some of these results are doubtful; see the notes after them.", "structure": {"cell": {"a": 8.649, "c": 6.06}, "sites": [["Zr", "4d", "1/3", "2/3", 0], ["Zr", "6g", 0.2492, 0, 0.25], ["Pb", "6g", 0.6011, 0, 0.25], ["S", "2b", 0, 0, 0]], "relaxed_in": "r²SCAN", "starting_structure": "a calculated one from the Open Quantum Materials Database"}, "values": {"replaces": "S", "heat_of_solution_from_its_element_eV": -0.92, "chemical_potential_of_the_replaced_atom_for_that_heat_from_its_element_eV": -3.92, "heat_of_solution_at_saturation_eV": -0.39, "change_of_volume_Å3_per_solute_atom": -0.5}, "ground_state": {"method": "r²SCAN", "program": "dft", "energy_above_hull_meV_per_atom": 0, "magnetic_order": "none"}, "notes_on_the_results": {"notes": ["Its heat of solution on S is −0.92 eV, counted from fcc Cu (space group Fm-3m), so dissolving it gives off heat. That is for the growth of the host that favours the solute most, with a chemical potential, counted from the element at 0 K, of −3.92 eV for S, in equilibrium with solid Zr₅Pb₃ from the Materials Project. The heat would be 0.14 eV on Pb, 1.43 eV on Zr1 and 1.47 eV on Zr2, in the growth that favours each. So those differences needn't be site preferences. The Cu prefers the site of S to that of Pb by 1.11 eV where the host is grown poorest in S, the site of S to that of Pb by 0.92 eV where it is poorest in Pb, and the site of S to that of Pb by 1.10 eV where it is poorest in Zr. At saturation the heat on S is −0.39 eV, with chemical potentials, counted from the elements at 0 K, of −0.39 eV for Cu and −3.79 eV for S, in equilibrium with solid Zr₅CuPb₃ from the Materials Project. With little or no cost even then, it may dissolve far beyond the dilute limit, or form a compound that isn't listed.", "With the Cu on S, relaxing moves the nearest atoms: 6 Zr by 0.02 Å outwards; 2 S by 0.16 Å inwards. The Cu stays on the site, and as nearest neighbours has 6 Zr at 2.66 Å and 2 S at 2.87 Å. By the cell's stress and the host's bulk modulus, each atom of Cu would shrink the crystal by 0.5 Å³, or 2% of a mean atom's volume. The Cu has next to no moment.", "On Pb the Cu would change the volume by −8.8 Å³, and has 9 Zr at 2.86 to 3.23 Å and 2 Pb at 3.49 Å. On Zr1 it would change the volume by −2.7 Å³, ends 0.62 Å off the site, and has 4 Pb at 2.71 to 2.93 Å and 4 Zr at 3.03 to 3.13 Å. On Zr2 it would change the volume by −0.4 Å³, ends 0.83 Å off the site, and has 4 Pb at 2.67 to 3.04 Å, 1 S at 2.89 Å and 2 Zr at 3.10 Å.", "No site between the atoms was calculated. Each cell was relaxed again after the Cu had been pushed 0.3 Å off its place, so that no symmetry could hold it. That lowered the cell's energy by 0.03 eV for the lone Cu on Zr1, and the results above are for that form. A lower form may still have been missed. Zero-point motion and the entropy of vibrations are left out."]}, "run_times": {"this_property": ["Choice of a supercell: 2 s on 16 vCPUs (Intel Xeon).", "r²SCAN single point, 13 runs: from 14 s (18 atoms, 384 k-points) to 2.9 min (54 atoms, 3×3×3 k-mesh, spin-polarised) on 16 vCPUs, summing to 17 min.", "r²SCAN relaxation in a fixed cell, 13 runs (54 atoms, 3×3×3 k-mesh): from 23 s (4 steps) to 6.6 min (7 steps) on 16 vCPUs, summing to 20 min.", "Together these used 10 vCPU-hours.", "Its runs, timed or not, include those on the perfect crystal, but not any shared ones behind its elements' energies and its competing phases."]}}